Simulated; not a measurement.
{"formula": "Hf2ZrCo4As4", "space_group": "Pm", "property": "Bader charges", "method": {"name": "r²SCAN, with Bader's analysis of the density", "program": "our DFT code", "known_error": "In our tests on over 100 crystals, our DFT code's and VASP's mean charges of an element differed by 0.01 e in the median, and by about 0.3 e at most, in perchlorates, where our DFT code's match a calculation with all the electrons."}, "notes": ["Sites are numbered by element in the order of the structure's list, and are given only where an element's atoms differ by 0.05 e or more.", "A Bader charge is not an oxidation state: in a salt it's usually smaller, and in an alloy it also counts how the atoms share the space.", "Our own script averages the atoms' charges, and gives any maximum of the density on a bond between two like atoms of a non-metal or metalloid to those atoms.", "Electrons between the atoms, as in an electride, count as an atom's unless the density has a maximum there.", "The values leave out spin–orbit coupling.", "The remaining notes are on the crystal's structure and ground state.", "r²SCAN puts the magnetic metals Cr, Fe and Co too low in energy beside many of their compounds, so one that has been made can seem unstable, most of all where that element is among its competing phases.", "r²SCAN can give a metal moments that are too large, or that the real one lacks, and can choose the wrong order."], "caution": "The crystal's structure or ground state is in some doubt; see the notes after the results.", "values": {"mean_charges_e": {"Hf": 1.62, "Zr": 1.62, "Co": -0.21, "As": -1.0}, "charges_of_unlike_sites_e": {"Co1": -0.26, "Co2": -0.15, "Co3": -0.21, "Co4": -0.22, "As1": -0.89, "As2": -0.86, "As3": -1.05, "As4": -1.22}, "mean_basin_volumes_Å3": {"Hf": 13.5, "Zr": 13.4, "Co": 13.0, "As": 20.1}}, "structure": {"cell": {"a": 6.326, "b": 3.867, "c": 7.081, "beta": 91.53}, "sites": [["Hf", "1a", 0, 0, 0], ["Hf", "1a", 0.4913, 0, 0.8594], ["Zr", "1b", 0.5228, 0.5, 0.4772], ["Co", "1a", 0.3901, 0, 0.2282], ["Co", "1a", 0.8624, 0, 0.6262], ["Co", "1b", 0.1721, 0.5, 0.7317], ["Co", "1b", 0.6664, 0.5, 0.1127], ["As", "1a", 0.2203, 0, 0.5398], ["As", "1a", 0.7645, 0, 0.302], ["As", "1b", 0.2862, 0.5, 0.0726], ["As", "1b", 0.7898, 0.5, 0.7939]], "relaxed_in": "r²SCAN", "starting_structure": "a calculated one from the Open Quantum Materials Database"}, "ground_state": {"method": "r²SCAN", "program": "our DFT code", "energy_above_hull_meV_per_atom": 80, "magnetic_order": "antiferromagnetic", "kind_of_order_is_decided_in_this_method": false}, "notes_on_the_results": {"notes": ["The remaining notes are on the crystal's structure and ground state.", "The magnetic order is undecided, since the lowest states are too close to rank with confidence."]}, "run_times": {"this_property": ["Our DFT code, r²SCAN single point with Bader charges (22 atoms, 256 k-points, spin-polarised): 13 min on 16 vCPUs (Intel Xeon)."]}}